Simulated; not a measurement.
{"formula": "KScO2", "space_group": "R-3m", "property": "point defect", "of": {"defect": "interstitial H"}, "method": {"name": "HSE06 supercell at one k-point, with the atoms held where r²SCAN left them after a search in PBEsol, and corrected for its size", "program": "VASP 6.6.1, with our DFT code for the band gap and the permittivities, and pydefect 0.10.1 for the correction", "known_error": "Hydrogen's levels were 0.09 eV from measured ones on average in eight semiconductors, though in wide gaps it came out deep where a shallow state is also seen."}, "notes": ["Charges from +1 to −1 were calculated, in a supercell of 64 atoms whose images lie 9.6 Å apart. There, at one mean-value k-point, away from Γ, VASP relaxed ten defect structures with PBEsol, and then, with r²SCAN, the best at each charge that the defect held. A relaxation stops, often at its first step in the second functional, once it is predicted to gain under 4 meV more in the first or 8 meV in the second, and that gain is counted. One that runs out of steps may have up to 50 meV left. The size correction (after Kumagai and Oba) uses a static permittivity of 8.4 to 19.0 by axis.", "Only its likeliest places were calculated, so a lower one may have been missed. Only the nearest neighbours are listed, so longer bonds may be left out.", "The remaining notes are on the crystal's structure and ground state.", "The gap in r²SCAN is typically 20 to 30% too narrow, by our tests."], "caution": "Some of these results are doubtful; see the notes after them.", "structure": {"cell": {"a": 3.213, "c": 18.314}, "sites": [["K", "3a", 0, 0, 0], ["Sc", "3b", 0, 0, 0.5], ["O", "6c", 0, 0, 0.226]], "relaxed_in": "r²SCAN", "starting_structure": "a calculated one from the Materials Project"}, "values": {"host_band_gap_eV": 5.36, "stable_charges": [1, -1], "transition_levels": [{"charges": "+1/-1", "above_valence_band_eV": 3.91, "below_conduction_band_eV": 1.46}]}, "ground_state": {"method": "r²SCAN", "program": "our DFT code", "energy_above_hull_meV_per_atom": 0, "magnetic_order": "none"}, "notes_on_the_results": {"notes": ["VASP then ran HSE06 on four of the defect's structures and on the perfect cell, with the atoms held. Those are the states that were stable in r²SCAN or might become so, and the hybrid hasn't tested any other charge. The valence-band top is the perfect cell's highest level, moved by r²SCAN's step from its k-point to the true top, and the gap of 5.4 eV is HSE06's by our DFT code.", "As the Fermi level rises through the gap, the defect's charge goes from +1 to −1. (+1/−1) lies 3.91 eV above the valence-band top and 1.46 eV below the conduction-band bottom. It takes more than one electron at once (negative U), and there the charge 0 lies 1.15 eV higher.", "Counting from the valence-band top, the study from r²SCAN's energies, in the same gap, has (+1/−1) at 3.77 eV.", "At a charge of +1, it has 1 O at 0.97 Å. At a charge of −1, it has 1 Sc at 1.80 Å and 3 K at 2.19 Å.", "HSE06 often makes so wide a gap too narrow, by a few tenths of an eV or, in the widest, by over 2 eV, so levels may lie further from one edge or both than is given, and one just inside the true gap may be missed."]}, "run_times": {"this_property": ["Our DFT code, r²SCAN single point (4 atoms, 196 k-points): 2 s on 4 vCPUs (AMD EPYC).", "Our DFT code, HSE06 single point with band energies (4 atoms, 100 k-points, bands at 4 k-points): 77 s on 16 vCPUs (Intel Xeon).", "Our DFT code, r²SCAN single point with band energies (4 atoms, 432 k-points, bands at 4 k-points): 4 s on 4 vCPUs (AMD EPYC).", "Our DFT code, r²SCAN DFPT Γ-point phonons, permittivity and Born charges with their ground state (4 atoms, 196 k-points, further k-points of its own for the field's response): 13 s on 4 vCPUs (AMD EPYC).", "pydefect, finite-size charge corrections, 20 runs: 2 to 4 s each on 4 vCPUs (AMD EPYC), summing to 48 s.", "Its runs, timed or not, include those on the perfect crystal, and the semilocal search for the defect's structures."]}}